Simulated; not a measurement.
{"formula": "Ag2MgSiS4", "space_group": "I-4", "property": "surface energy and band edges", "of": {"face": "(2 1 1)", "terminations": ["half a plane of Mg, with S at 0.52 Å beneath it as cut", "half a plane of Mg, with S at 0.43 Å beneath it as cut"]}, "method": {"name": "r²SCAN on a slab", "program": "dft"}, "notes": ["The cut leaves half of one plane on each side, and a face that ends in a whole plane can have very different values.", "The cut breaks 7.2 Ag–S (2.54 to 2.60 Å), 2.9 Mg–S (2.44 Å) and 1.4 Si–S (2.14 Å) bonds per nm², for the two new faces together.", "The slab's two sides differ, so its energy and stress are their means, and any pair of numbers is in the order of the terminations.", "The slab is bare and stoichiometric. A learned potential (PET-OMat) chose its cut.", "The remaining notes are on the crystal's structure and ground state.", "r²SCAN puts Cu's and Ag's filled d levels too high, so such a compound's gap is typically 0.6 to 1.1 eV too narrow, and can close."], "caution": "Some of these results are doubtful; see the notes after them.", "values": {"mean_surface_energy_J_per_m2": null, "ionisation_energy_eV": null, "electron_affinity_eV": null}, "structure": {"cell": {"a": 5.714, "c": 10.617}, "sites": [["Ag", "2a", 0, 0, 0], ["Ag", "2c", 0, 0.5, 0.25], ["Mg", "2b", 0, 0, 0.5], ["Si", "2d", 0, 0.5, 0.75], ["S", "8g", 0.2088, 0.276, 0.6348]], "relaxed_in": "r²SCAN", "starting_structure": "a calculated one from the Alexandria database", "slab": {"atoms": 128, "thickness_A": 19.9, "surface_cell": {"a": 10.48, "b": 13.34, "gamma": 86.3}}}, "ground_state": {"method": "r²SCAN", "program": "dft", "energy_above_hull_meV_per_atom": 6, "magnetic_order": "none"}, "notes_on_the_results": {"notes": ["As cut, the slab has an electric field inside, from a polar cut or from charge that passes between its sides, and it wasn't relaxed. Another termination of this face needn't have one. Such a field tilts a slab's levels, and makes its energy depend on its thickness. So its figures are unreliable, and none is given as a value."], "on_the_method": {"known_error": "None applies, since it gives no value."}}, "run_times": {"this_property": ["The learned potential PET-OMat, first guess at the structure, which DFT may not use (8 atoms): 11 s on 4 vCPUs (AMD EPYC).", "The learned potential PET-OMat, screening and relaxations of candidate slabs, 5 runs (at most 128 atoms): from 60 s (1 face) to 5.8 min (14 faces) on 16 vCPUs, summing to 13 min.", "r²SCAN single point, 24 runs: from 16 s (48 atoms, 4 k-points, cell with vacuum) to 8.3 min (128 atoms, 30 k-points, cell with vacuum) on 16 vCPUs (AMD EPYC), summing to 30 min.", "r²SCAN single point, 9 runs: from 6 s (8 atoms, 60 k-points) to 19 s (32 atoms, 4 k-points, cell with vacuum) on 4 vCPUs, summing to 1.9 min.", "r²SCAN relaxation in a fixed cell, 4 runs (cell with vacuum): from 24 s (32 atoms, 6 k-points, 6 steps) to 87 s (80 atoms, 4 k-points, 8 steps) on 16 vCPUs (AMD EPYC), summing to 3.6 min.", "r²SCAN single point with band energies, 2 runs (cell with vacuum): 45 s (48 atoms, 9 k-points, bands at 20 k-points) and 2.5 min (80 atoms, 6 k-points, bands at 14 k-points) on 16 vCPUs (AMD EPYC).", "r²SCAN single point with band energies (8 atoms, 4×4×4 k-mesh, bands at 1 k-point): 8 s on 4 vCPUs (Intel Xeon).", "HSE06 single point with band energies (8 atoms, 4×4×4 k-mesh, bands at 1 k-point): 19 s on 16 vCPUs (AMD EPYC).", "HSE06 single point, 2 runs (4 k-points, cell with vacuum): 6.4 min (32 atoms) and 25 min (48 atoms) on 16 vCPUs.", "Together these used 22 vCPU-hours.", "These runs were for 8 cuts of its faces together."]}}